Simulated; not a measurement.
{"formula": "C7H8N6O2S", "space_group": "P-1", "property": "relaxed structure and formation energy", "method": {"name": "r²SCAN+rVV10", "program": "dft", "known_error": "On molecular and organic crystals with hydrogen in our tests, none with a Hubbard U, it put 14 formation energies 0.1 eV per atom below their measured enthalpies, and made volumes 5% too small, on average. Its competing phases and elements may have used any of our builds. Put on one zero, their energies agreed within 0.13 meV per atom in nine of ten, but about one magnetic run in fifty ended in another state."}, "notes": ["The hull is built from a list of measured and predicted phases of these elements, in the same method. Most of those were relaxed by a learned potential and then loosely by DFT, which in a few left the potential's cell as it was.", "The formation energy leaves out zero-point energy, which matters with so much hydrogen, and in our tests those of compounds rich in N–H bonds lay 0.06 to 0.19 eV per atom below their measured enthalpies.", "The cohesive energy is relative to free atoms, and not to free molecules.", "An organic compound can lie far above the hull and still keep, since its bonds change only over high barriers.", "The groups are judged by their atoms' distances, and leave out bonds to metals.", "A label such as C1 counts that element's sites, in the structure's order.", "The formation energy is relative to graphite, H₂ molecules, O₂ molecules, N₂ molecules and orthorhombic S₈.", "Our list of phases has no other structure of this formula, so none was compared."], "caution": "Some of these results are doubtful; see the notes after them.", "values": {"formation_energy_eV_per_atom": -0.053, "energy_above_hull_meV_per_atom": 335, "cohesive_energy_eV_per_atom": 4.65, "band_gap_eV": 1.98, "gap_is_direct": false, "least_direct_gap_eV": 2.02, "density_g_per_cm3": 1.69, "volume_Å3_per_atom": 9.85, "magnetic_order": "none", "covalent_groups_of_non_metals_per_formula_unit": {"C7H8N6O2S": 1}, "dimensions_of_bonding": 0, "is_polar": false, "nearest_neighbours_Å": {"H–N": 1.02, "C–H": 1.08, "O–N": 1.23, "C–N": 1.29, "C–S": 1.74}, "neighbours": {"C1": "1 N at 1.29 Å, 1 C at 1.49 Å (N–C–C 122°) and 1 S at 1.74 Å", "C2": "2 H at 1.09 Å (108° apart), 1 N at 1.46 Å and 1 C at 1.49 Å (N–C–C 113°)", "C3": "1 H at 1.08 Å, 1 N at 1.36 Å and 1 C at 1.37 Å (N–C–C 104°)", "C4 and C6": "2 N at 1.32 to 1.41 Å and 1 C at 1.37 to 1.48 Å", "C5": "2 N at 1.32 and 1.33 Å (125° apart) and 1 S at 1.75 Å", "C7": "3 H at 1.09 Å and 1 C at 1.48 Å", "H1, H2, H3, H4, H5 and H7": "1 C at 1.08 to 1.09 Å", "H6": "1 N at 1.02 Å, facing 1 N at 2.00 Å (N–H···N 156°)", "H8": "1 N at 1.03 Å, facing 1 N at 1.92 Å (N–H···N 171°)", "O1 and O2": "1 N at 1.23 to 1.24 Å", "N1 and N4": "1 C at 1.29 to 1.32 Å and 1 N at 1.36 Å (C–N–N 113 to 114°)", "N2": "3 C (1 at 1.36, 1 at 1.38 and 1 at 1.46 Å)", "N3": "2 O at 1.23 and 1.24 Å (124° apart) and 1 C at 1.41 Å", "N5": "2 C at 1.32 and 1.36 Å (105° apart)", "N6": "2 H at 1.02 and 1.03 Å (122° apart) and 1 C at 1.33 Å", "S": "2 C at 1.74 and 1.75 Å (87° apart)"}, "lowest_mixture_of_other_formulas": [{"formula": "NH4CH2O2N", "space_group": "Ibam", "share_of_atoms": 0.458, "formation_energy_eV_per_atom": -0.731, "structure_is_from": "the Materials Project"}, {"formula": "C", "share_of_atoms": 0.242}, {"formula": "N2", "space_group": "P4_2/mnm", "share_of_atoms": 0.133, "formation_energy_eV_per_atom": -0.047, "structure_is_from": "the Materials Project"}, {"formula": "(NH4)2S5", "space_group": "P2_1/c", "share_of_atoms": 0.125, "formation_energy_eV_per_atom": -0.3, "structure_is_from": "the Materials Project"}, {"formula": "C3H6N6", "space_group": "P2_1/c", "share_of_atoms": 0.042, "formation_energy_eV_per_atom": -0.23}], "energy_above_that_mixture_meV_per_atom": 335}, "measured": ["Measured at 296 K: a = 7.803 Å, b = 8.275 Å, c = 8.360 Å, α = 100.95°, β = 92.38° and γ = 105.91° (Usha et al., Acta crystallographica. Section E, Structure reports online, 2013; COD 2311206). The relaxed volume is 6.8% smaller. In the measured cell, the relaxed fractional coordinates put every atom but H within 0.14 Å of its measured place, and every H within 0.43 Å. A measured place of H is often rough, above all where it was found with X-rays, which hardly see H and put it too near the atom that it is bonded to.", "Measured: volume 10.57 Å³/atom (296 K, diffraction)."], "structure": {"cell": {"a": 7.248, "b": 8.277, "c": 8.324, "alpha": 101.28, "beta": 95.31, "gamma": 102.84}, "sites": [["C", "2i", 0.0114, 0.2242, 0.4032], ["C", "2i", 0.1982, 0.3462, 0.4057], ["C", "2i", 0.2051, 0.5003, 0.1762], ["C", "2i", 0.256, 0.4667, 0.0205], ["C", "2i", 0.2693, 0.0038, 0.6318], ["C", "2i", 0.3044, 0.2628, 0.1253], ["C", "2i", 0.3654, 0.1107, 0.1544], ["H", "2i", 0.1507, 0.6002, 0.2446], ["H", "2i", 0.1939, 0.469, 0.4797], ["H", "2i", 0.3165, 0.3054, 0.4631], ["H", "2i", 0.2801, -0.0039, 0.0679], ["H", "2i", 0.3537, 0.0933, 0.2798], ["H", "2i", 0.4042, 0.2348, 0.7747], ["H", "2i", 0.5148, 0.1244, 0.1359], ["H", "2i", 0.4701, 0.851, 0.3834], ["O", "2i", 0.2054, 0.7037, 0.944], ["O", "2i", 0.3004, 0.5195, 0.7672], ["N", "2i", 0.1111, 0.7405, 0.5001], ["N", "2i", 0.2362, 0.3689, 0.2413], ["N", "2i", 0.2538, 0.569, 0.9033], ["N", "2i", 0.2706, 0.8684, 0.5172], ["N", "2i", 0.3161, 0.3208, 0.989], ["N", "2i", 0.4084, 0.1467, 0.6716], ["S", "2i", 0.0616, 0.9789, 0.7247]], "relaxed_in": "r²SCAN+rVV10", "before_relaxation": {"source": "a measured one from the Crystallography Open Database", "space_group": "P-1", "cell": {"a": 7.803, "b": 8.275, "c": 8.36, "alpha": 100.95, "beta": 92.38, "gamma": 105.91}, "sites": [["C", "2i", 0.0004, 0.2176, 0.4037], ["C", "2i", 0.1855, 0.3359, 0.4061], ["C", "2i", 0.202, 0.4929, 0.1766], ["C", "2i", 0.2577, 0.4633, 0.0257], ["C", "2i", 0.2758, 0.0055, 0.6315], ["C", "2i", 0.3017, 0.2627, 0.1306], ["C", "2i", 0.3577, 0.1147, 0.1618], ["H", "2i", 0.1557, 0.581, 0.2237], ["H", "2i", 0.1945, 0.4459, 0.4769], ["H", "2i", 0.272, 0.2879, 0.4518], ["H", "2i", 0.3114, 0.019, 0.0714], ["H", "2i", 0.3121, 0.0843, 0.2602], ["H", "2i", 0.4092, 0.2304, 0.7507], ["H", "2i", 0.4861, 0.1443, 0.1739], ["H", "2i", 0.4904, 0.8439, 0.3772], ["O", "2i", 0.2117, 0.6962, 0.9445], ["O", "2i", 0.3024, 0.516, 0.77], ["N", "2i", 0.1108, 0.7446, 0.4968], ["N", "2i", 0.2299, 0.3628, 0.2435], ["N", "2i", 0.2558, 0.5653, 0.9058], ["N", "2i", 0.2714, 0.8731, 0.5159], ["N", "2i", 0.3183, 0.3225, 0.9954], ["N", "2i", 0.4148, 0.1476, 0.6733], ["S", "2i", 0.0793, 0.9824, 0.7269]]}}, "notes_on_the_results": {"notes": ["DFT reaches this structure both by itself and after a learned potential has taken the relaxation's first steps. No distortion of lower symmetry was looked for, except any that an order of spins or orbitals brings, so the crystal may be unstable against one.", "Its volume ends 7% smaller and its cell's a ends 7% shorter than in the measured structure from which it began. The calculation leaves out thermal and zero-point expansion.", "The strongest bonds, judged by their lengths, form separate C₇H₈O₂N₆S groups, and the shortest contact between those is H–N at 1.92 Å. Between atoms other than H it is N–N at 2.94 Å.", "No moments survive from a start with parallel spins.", "The band gap is indirect, from the zone-boundary point k = (0.5, 0, −0.5) to the zone-boundary point k = (0.5, −0.5, 0.5). The least direct gap lies at the zone-boundary point k = (0.5, −0.5, 0.5). Here k is in the reciprocal axes of the conventional cell.", "In our tests on crystals of molecules, so narrow a gap in r²SCAN+rVV10 was typically 25 to 40% narrower than HSE06's, which may itself be too narrow."]}, "run_times": {"relaxation_and_ground_state": ["The learned potential PET-MAD, first guess at the structure, which DFT may not use (48 atoms): 32 s on 4 vCPUs (AMD EPYC).", "r²SCAN+rVV10 single point, 2 runs (48 atoms, 18 k-points, spin-polarised): 11 to 12 s each on 16 vCPUs (AMD EPYC).", "r²SCAN+rVV10 relaxation, 6 runs (48 atoms): from 7 s (18 k-points, 2 steps) to 45 s (18 k-points, 21 steps) on 16 vCPUs (AMD EPYC), summing to 2.3 min.", "r²SCAN+rVV10 single point with band energies, 2 runs (48 atoms, 24 k-points): 16 s (bands at 60 k-points) and 20 s (bands at 108 k-points) on 16 vCPUs (AMD EPYC).", "Together these used 54 vCPU-minutes."]}}